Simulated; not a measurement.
{"formula": "Fe7Co", "space_group": "R-3m", "property": "surface energy and work function", "of": {"face": "(0 0 0 1)", "terminations": ["Fe, with Co at 0.80 Å beneath it as cut", "Fe, with Fe at 0.77 Å, Fe at 1.62 Å and Fe at 2.46 Å beneath it as cut"]}, "method": {"name": "r²SCAN on a slab", "program": "dft", "known_error": "In our r²SCAN tests on four faces of Fe and Ni, work functions were 0.25 to 1.0 eV too low, and Fe's mean surface energy matched measurement; other magnets' are untested."}, "notes": ["The slab was started in the crystal's magnetic order, and no other was tried at the face.", "The surface stress is rough: in our test on one face of a metal, it went from 0.8 to 1.9 N/m with the mesh and the thickness.", "The moments are sizes, for each element's outermost atoms, however deep those lie. Each is within a sphere whose radius is about 0.4 of its atom's shortest bond, so a change in that bond at the face changes the value by that alone.", "The cut breaks 56.8 Fe–Fe (2.47 to 2.85 Å) and 28.4 Fe–Co (2.44 to 2.87 Å) bonds per nm², for the two new faces together.", "The slab's two sides differ, so its energy and stress are their means, and any pair of numbers is in the order of the terminations.", "The slab is bare and stoichiometric. A learned potential (PET-OMat) chose its cut and starting positions, from which r²SCAN relaxed it, with its middle held. A reconstruction may have been missed, and no other thickness was tried.", "The remaining notes are on the crystal's structure and ground state.", "r²SCAN puts the magnetic metals Cr, Fe and Co too low in energy beside many of their compounds, so one that has been made can seem unstable, most of all where that element is among its competing phases.", "r²SCAN can give a metal moments that are too large, or that the real one lacks, and can choose the wrong order."], "values": {"mean_surface_energy_J_per_m2": 2.73, "work_function_eV": [4.09, 3.75], "mean_tensile_surface_stress_averaged_over_directions_N_per_m": 1.6, "outer_atoms_move_out_from_slab_middle_A": [{"Fe": -0.12}, {"Fe": -0.08}], "moment_within_spheres_of_topmost_atoms_μB": [{"Fe": 3.11, "Co": 1.86}, {"Fe": 3.06, "Co": 1.92}], "their_moment_within_spheres_in_the_crystal_μB": [{"Fe": 2.89, "Co": 1.94}, {"Fe": 2.72, "Co": 1.94}]}, "structure": {"cell": {"a": 4.032, "c": 19.74}, "sites": [["Fe", "3a", 0, 0, 0], ["Fe", "6c", 0, 0, 0.1263], ["Fe", "6c", 0, 0, 0.2515], ["Fe", "6c", 0, 0, 0.3763], ["Co", "3b", 0, 0, 0.5]], "relaxed_in": "r²SCAN", "starting_structure": "a calculated one from the Alexandria database", "slab": {"atoms": 16, "thickness_A": 13.2, "surface_cell": {"a": 4.03, "b": 4.03, "gamma": 120.0}}}, "ground_state": {"method": "r²SCAN", "program": "dft", "energy_above_hull_meV_per_atom": 7, "magnetic_order": "ferromagnetic"}, "run_times": {"this_property": ["The learned potential PET-OMat, first guess at the structure, which DFT may not use (8 atoms): 13 s on 4 vCPUs (AMD EPYC).", "The learned potential PET-OMat, screening and relaxations of candidate slabs, 3 runs (at most 96 atoms): from 39 s (1 face) to 2.8 min (15 faces) on 16 vCPUs (AMD EPYC), summing to 4.2 min.", "r²SCAN relaxation in a fixed cell, 4 runs (spin-polarised, cell with vacuum): from 29 s (16 atoms, 81 k-points, 5 steps) to 3.5 min (48 atoms, 36 k-points, 4 steps) on 16 vCPUs (AMD EPYC), summing to 8.0 min.", "r²SCAN single point, 8 runs (spin-polarised): from 25 s (8 atoms, 1,960 k-points) to 3.6 min (48 atoms, 64 k-points, cell with vacuum) on 16 vCPUs (AMD EPYC), summing to 15 min.", "Together these used 7.2 vCPU-hours.", "These runs were for 4 cuts of its faces together."]}}